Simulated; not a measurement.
{"formula": "LaMg4Cu", "space_group": "P-62m", "property": "surface energy and work function", "of": {"face": "(1 0 -1 0)", "termination": "Mg, with La at 1.01 Å beneath it as cut"}, "method": {"name": "r²SCAN on a slab", "program": "dft", "known_error": "In our r²SCAN tests, work functions were 0.2 eV too low on average and up to 0.7 (37 faces of 16 crystals), and five elements' mean surface energies within 21% of measurement; compounds' are untested."}, "notes": ["The surface stress is rough: in our test on one face of a metal, it went from 0.8 to 1.9 N/m with the mesh and the thickness.", "The cut isn't flat, but goes round some atoms.", "The cut breaks 21.3 La–Mg (3.51 to 3.58 Å), 17.0 Mg–Mg (3.14 to 3.28 Å) and 4.3 La–Cu (3.12 Å) bonds per nm², for the two new faces together.", "The slab is bare and stoichiometric. A learned potential (PET-OMat) chose its cut and starting positions, from which r²SCAN relaxed it. A reconstruction may have been missed, and no other thickness was tried."], "caution": "The crystal's structure or ground state is in some doubt; see the notes after the results.", "values": {"surface_energy_J_per_m2": 1.01, "work_function_eV": 3.18, "tensile_surface_stress_averaged_over_directions_N_per_m": 0.7, "outer_atoms_move_out_from_slab_middle_A": {"Mg": -0.14}}, "structure": {"cell": {"a": 10.294, "c": 4.562}, "sites": [["La", "3f", 0.4067, 0, 0], ["Mg", "3f", 0.748, 0, 0], ["Mg", "3g", 0.1646, 0, 0.5], ["Mg", "6k", 0.1838, 0.7035, 0.5], ["Cu", "1a", 0, 0, 0], ["Cu", "2c", "1/3", "2/3", 0]], "relaxed_in": "r²SCAN", "starting_structure": "a calculated one from the Materials Project", "slab": {"atoms": 36, "thickness_A": 17.8, "surface_cell": {"a": 4.56, "b": 10.29, "gamma": 90.0}}}, "ground_state": {"method": "r²SCAN", "program": "dft", "energy_above_hull_meV_per_atom": 11, "magnetic_order": "none"}, "notes_on_the_results": {"notes": ["Another cut of this face gives 0.95 J/m², as the mean of its two sides.", "Another cut of this face gives 0.99 J/m², as the mean of its two sides.", "The remaining notes are on the crystal's structure and ground state.", "Learned potentials relaxed some other structures of this formula and put them higher, and DFT didn't calculate them, so one may still be lower."]}, "run_times": {"this_property": ["The learned potential PET-OMat, first guess at the structure, which DFT may not use (18 atoms): 7 s on 4 vCPUs (AMD EPYC).", "The learned potential PET-OMat, screening and relaxations of candidate slabs, 3 runs (at most 112 atoms): from 30 s (1 face) to 3.4 min (10 faces) on 16 vCPUs (AMD EPYC), summing to 5.2 min.", "r²SCAN relaxation in a fixed cell, 6 runs (cell with vacuum, 4 steps): from 42 s (54 atoms, 16 k-points) to 3.6 min (72 atoms, 16 k-points) on 16 vCPUs (AMD EPYC), summing to 9.3 min.", "r²SCAN single point, 10 runs: from 28 s (18 atoms, 540 k-points) to 3.2 min (72 atoms, 24 k-points, cell with vacuum) on 16 vCPUs (AMD EPYC), summing to 14 min.", "Together these used 7.7 vCPU-hours.", "These runs were for 6 cuts of its faces together."]}}